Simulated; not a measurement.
{"formula": "ScMnPd6", "space_group": "P4/mmm", "property": "altermagnetism and spin splitting", "method": {"name": "r²SCAN", "program": "dft", "known_error": "Its classing of a given order agreed with a second analysis for all 137 antiferromagnets in our tests, so it is as sure as the calculated order and structure."}, "notes": ["These values belong to the calculated collinear order, which may well not be the real one, and another order would have others.", "In the calculated order, spins are parallel out to 5.57 Å, and opposed in 1/3 of the Mn–Mn pairs at 7.88 Å and in half at 8.81 Å. The real crystal's pattern can be another.", "The remaining notes are on the crystal's structure and ground state.", "r²SCAN can give a metal moments that are too large, or that the real one lacks, and can choose the wrong order."], "caution": "The crystal's structure or ground state is in some doubt; see the notes after the results.", "structure": {"cell": {"a": 3.939, "c": 7.883}, "sites": [["Sc", "1a", 0, 0, 0], ["Mn", "1b", 0, 0, 0.5], ["Pd", "1c", 0.5, 0.5, 0], ["Pd", "1d", 0.5, 0.5, 0.5], ["Pd", "4i", 0, 0.5, 0.2539]], "relaxed_in": "r²SCAN", "starting_structure": "a calculated one from the Alexandria database"}, "values": {"is_altermagnet": false, "largest_spin_moment_within_a_sphere_μB": 4.2}, "ground_state": {"method": "r²SCAN", "program": "dft", "energy_above_hull_meV_per_atom": 10, "magnetic_order": "antiferromagnetic", "kind_of_order_is_decided_in_this_method": false}, "notes_on_the_results": {"notes": ["It isn't an altermagnet, since a translation takes one spin's atoms to the other's, which makes the two spins' bands the same at every k-point. None of the orders that were searched is one.", "The remaining notes are on the crystal's structure and ground state.", "The magnetic order is undecided, since the lowest states are too close to rank with confidence."]}}